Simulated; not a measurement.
{"formula": "La3ZnAlS7", "space_group": "P6_3", "property": "point defect", "of": {"defect": "La vacancy"}, "method": {"name": "r²SCAN supercell at one k-point, searched from several starting structures in PBEsol, corrected for its size, and set against HSE06's band edges", "program": "VASP 6.6.1, with our DFT code for the band edges and the permittivity, and pydefect 0.10.1 for the correction"}, "notes": ["Charges from +3 to −3 were calculated, in a supercell of 48 atoms whose images lie 10.3 Å apart. There, at one mean-value k-point, away from Γ, VASP relaxed 59 defect structures with PBEsol, and then, with r²SCAN, the best at each charge that the defect held. A relaxation stops, often at its first step in the second functional, once it is predicted to gain under 4 meV more in the first or 8 meV in the second, and that gain is counted. One that runs out of steps may have up to 50 meV left. The size correction (after Kumagai and Oba) uses a static permittivity of 14.9 to 16.4 by axis.", "Only the nearest neighbours are listed, so longer bonds may be left out.", "The remaining notes are on the crystal's structure and ground state.", "The gap in r²SCAN is typically 20 to 30% too narrow, by our tests."], "caution": "Some of these results are doubtful; see the notes after them.", "values": {"stable_charges": null, "transition_levels": null, "formation_energy_with_fermi_level_at_valence_band_top_eV": null, "formation_energy_with_fermi_level_in_mid_gap_eV": null}, "structure": {"cell": {"a": 10.277, "c": 6.118}, "sites": [["La", "6c", 0.1377, 0.3752, 0], ["Zn", "2a", 0, 0, 0.0635], ["Al", "2b", "1/3", "2/3", 0.4189], ["S", "2b", "1/3", "2/3", 0.7827], ["S", "6c", 0.0927, 0.2486, 0.5334], ["S", "6c", 0.1037, 0.5831, 0.2723]], "relaxed_in": "r²SCAN", "starting_structure": "a calculated one from the Materials Project"}, "ground_state": {"method": "r²SCAN", "program": "our DFT code", "energy_above_hull_meV_per_atom": 7, "magnetic_order": "none"}, "notes_on_the_results": {"notes": ["The band edges are HSE06's, by our DFT code, 3.3 eV apart. Aligned by the mean electrostatic potential, HSE06's valence-band top lies 0.37 eV below r²SCAN's, and its conduction-band bottom 0.20 eV above r²SCAN's, whose gap is 2.73 eV with the supercell's settings. Unless it is said below, a deep level stays put while those edges move, so its depth changes by that edge's shift.", "The defect's levels aren't settled, since at a charge of −1 the whole cell rearranged. Started from the same rearrangement, the perfect supercell gains nothing that matters in PBEsol, so the rearrangement is the defect's own, and reaches too far for this cell.", "The study goes on without counting those runs of the defect, so none of the numbers below is settled. As the Fermi level rises through the gap, the defect's charge goes from +3 to +1, then −2, then −3. (+3/+1) isn't settled: at a charge of +2, its electron might trap itself in so polar a crystal, and no distortion that would trap it was calculated. Whatever that state's energy, the charges +3 and +1 cross 0.53 eV above the valence-band top and 2.78 eV below the conduction-band bottom. The charge of +1 may not be stable at all, since the state at a charge of +2 may lie lower. (+1/−2) lies 1.23 eV above the valence-band top and 2.08 eV below the conduction-band bottom. It takes more than one electron at once (negative U), and there the charge 0 lies 0.22 eV higher and −1 lies 0.02 eV higher. (−2/−3) lies 1.31 eV above the valence-band top and 2.00 eV below the conduction-band bottom: its hole traps itself on a single S (one with 1 Al and 2 La neighbours). That comes from the closed shell's own orbital, counted from the band edge, which avoids the self-interaction that spreads such a carrier. This level moves with that edge, so HSE06's shift is no part of its depth.", "At a charge of −3, its 8 nearest S (at first 2.87 to 3.46 Å away) move about 0.1 Å outwards, and its nearest Zn (at first 3.40 Å away) moves about 0.2 Å inwards. At a charge of +1, one S atom nearby moves 1.8 Å, and then has 2 S at 2.06 to 2.09 Å. At a charge of +3, one S atom nearby moves 2.2 Å towards the site, and then has 2 S at 2.07 to 2.10 Å, while one other S atom moves 1.2 Å towards the site, and 5 atoms have between them formed 3 S–S bonds of 2.07 to 2.10 Å. At a charge of −2 the defect has the trapped hole. 68% of its orbital is on one S. The S's bond to Al, of 2.23 Å, lengthens by 0.07 Å, and its 2 bonds to La, of 2.81 to 2.91 Å, lengthen by 0.17 Å.", "Formation energy, not settled: 2.22 eV with the Fermi level in mid-gap (1.12 eV at the valence-band top and −2.74 eV at the conduction-band bottom), under the conditions of growth that favour the defect most, with a chemical potential, counted from the element at 0 K, of −5.81 eV for La, in equilibrium with solid La₂S₃ from the Materials Project and solid La₁₀S₁₉ from the Materials Project. Under the conditions that favour it least, it costs 2.46 eV more. Where the energy is below zero, the defect would form until it had moved the Fermi level. These energies put the crystal 7 meV per atom above its competing phases of other formulas, which is within the functional's error, so it is taken as level with them, which narrows the chemical potentials' range or fixes them.", "At a charge of +1 the defect can capture an electron from the conduction-band bottom, which frees 1.86 eV. Its luminescence isn't settled, since its levels aren't, so these numbers are only for information. The atoms then move, by 6.1 amu^½ Å in mass-weighted distance, and give 1.30 eV to phonons, so the emission peaks at 0.57 eV. Of that relaxation, 0.13 eV is the correction for the cell's size, mostly for the ions' polarisation beyond it. The motion and its forces are only those within the cell. By the forces that set off that motion, the phonons' mean energy is 31 meV, and so the Huang–Rhys factor is 42. That makes the band 0.47 eV wide at half its height in the cold, and 0.64 eV at 300 K. The two states' parabolas cross 0.06 eV up, which is the classical barrier to capture without light. Any error in HSE06's gap passes into these energies. This capture is at the level (+1/0), 1.45 eV above the valence-band top and 1.86 eV below the conduction-band bottom. That isn't among the levels above, since the state at a charge of 0 misses being stable by 0.22 eV where it comes nearest. In that state, with one unpaired electron and 84% of the atoms' spin on three S, one S atom nearby moves 2.2 Å, and then has 1 S at 2.08 Å.", "At a charge of +3, +1 and −1 at least one starting structure didn't settle, or rearranged the whole cell, and is left out. At a charge of −1 or above, the vacancy's holes can bond the anions around it in many ways. So further starting structures brought those anions together, or moved one towards the empty site. The most promising new structures, if any, were also relaxed in r²SCAN, and count where it finds them clearly lower. A still lower one isn't ruled out. Much of the conduction-band bottom lies on La, whose 4f levels r²SCAN misplaces, so the defect's levels are less sure than usual.", "These further numbers aren't settled. Another state at a charge of −1 isn't counted, since the whole cell rearranged. A state at a charge of +2 isn't counted, since this method can't put a further, loosely held hole on the same footing as the trapped first one. If they are counted, then by r²SCAN's own states, at +3, +2, +1, 0, −1, −2 and −3, without the trapped one, (+1/−1) lies 1.03 eV above the valence-band top, the metastable (+3/+2) lies 1.28 eV above the valence-band top and (−1/−3) lies 1.47 eV above the valence-band top. A carrier in a wide orbital is counted from its band edge there, and moves with it from r²SCAN to HSE06. The energy of so spread a hole depends on the cell. At its one k-point, the perfect crystal's highest filled level lies 0.15 eV below the valence-band top.", "The remaining notes are on the crystal's structure and ground state.", "The crystal's relaxation moved far from the starting structure."], "on_the_method": {"known_error": "This sort of defect wasn't checked systematically, but donors' levels deeper than 0.1 eV were 0.4 eV from measured ones on average, and anion vacancies' 0.6 eV; formation energies were 0.5 eV off for Schottky and Frenkel pairs, nearly all in halides, and a like calculation of neutral oxygen vacancies was 0.8 eV off."}}, "run_times": {"this_property": ["Our DFT code, r²SCAN single point (24 atoms, 36 k-points): 20 s on 4 vCPUs (AMD EPYC).", "Our DFT code, HSE06 single point with band energies (24 atoms, 36 k-points, bands at 4 k-points): 4.5 min on 32 vCPUs (AMD EPYC).", "Our DFT code, r²SCAN single point with band energies (24 atoms, 45 k-points, bands at 4 k-points): 27 s on 4 vCPUs (AMD EPYC).", "Our DFT code, r²SCAN DFPT Γ-point phonons, permittivity and Born charges with their ground state (24 atoms, 45 k-points, further k-points of its own for the field's response): 2.3 min on 16 vCPUs (AMD EPYC).", "pydefect, finite-size charge corrections, 72 runs: 2 to 6 s each on 4 vCPUs (AMD EPYC), summing to 3.3 min.", "Its runs, timed or not, include those on the perfect crystal, and any on an element, but not those behind its hull of competing phases."]}}